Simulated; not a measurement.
{"formula": "MgAg3Ga3", "space_group": "R-3", "property": "relaxed structure and formation energy", "method": {"name": "r²SCAN", "program": "dft", "known_error": "On alloys and other crystals with few anions or none in our tests, it missed measured formation enthalpies by 0.05 eV per atom and volumes by 1.5% on average. Its competing phases and elements may have used any of our builds. Put on one zero, their energies agreed within 0.13 meV per atom in nine of ten, but about one magnetic run in fifty ended in another state."}, "notes": ["A learned potential took the relaxation's first steps, and DFT finished it. No distortion of lower symmetry was looked for, except any that an order of spins or orbitals brings, so the crystal may be unstable against one.", "The hull is built from a list of measured and predicted phases of these elements, in the same method. Most of those were relaxed by a learned potential and then loosely by DFT, which in a few left the potential's cell as it was.", "In our tests the cohesive energies of 22 transition metals missed by 0.4 eV per atom on average, and a compound carries its elements' errors in proportion.", "The states at the Fermi level are averaged over about 0.1 eV.", "The formation energy is relative to hcp Mg, fcc Ag and α-Ga.", "Our list of phases has no other structure of this formula, so none was compared."], "values": {"formation_energy_eV_per_atom": -0.025, "energy_above_hull_meV_per_atom": 51, "cohesive_energy_eV_per_atom": 2.72, "band_gap_eV": 0.0, "states_at_fermi_level_per_eV_per_atom": 0.22, "unenhanced_sommerfeld_coefficient_mJ_per_K2_per_mol_of_atoms": 0.52, "density_g_per_cm3": 6.94, "volume_Å3_per_atom": 19.04, "magnetic_order": "none", "dimensions_of_bonding": 3, "is_polar": false, "nearest_neighbours_Å": {"Ag–Ga": 2.56, "Mg–Ag": 2.74}, "neighbours": {"Mg": "6 Ag (3 at 2.74 and 3 at 2.76 Å) and 6 Ga (3 at 3.14 and 3 at 3.25 Å)", "Ag": "5 Ga at 2.56 to 2.94 Å, 2 Mg at 2.74 and 2.76 Å and 2 Ag at 2.84 Å", "Ga": "5 Ag at 2.56 to 2.94 Å, 3 Ga (2 at 2.89 and 1 at 2.97 Å) and 2 Mg at 3.14 and 3.25 Å"}, "lowest_mixture_of_other_formulas": [{"formula": "Ag7Ga2", "space_group": "P-62m", "share_of_atoms": 0.482, "formation_energy_eV_per_atom": -0.014, "structure_is_by_analogy": true}, {"formula": "Mg2Ga5", "space_group": "I4/mmm", "share_of_atoms": 0.438, "formation_energy_eV_per_atom": -0.137, "structure_is_from": "the Materials Project"}, {"formula": "Mg2Ag6Ga", "space_group": "P4_2/mnm", "share_of_atoms": 0.08, "formation_energy_eV_per_atom": -0.114, "structure_is_from": "Alexandria"}], "energy_above_that_mixture_meV_per_atom": 51}, "structure": {"cell": {"a": 7.677, "c": 15.669}, "sites": [["Mg", "6c", 0, 0, 0.1743], ["Ag", "18f", 0.004, 0.3145, 0.5484], ["Ga", "18f", 0.0003, 0.6706, 0.9555]], "relaxed_in": "r²SCAN", "before_relaxation": {"source": "a calculated one from the Alexandria database", "space_group": "R-3", "cell": {"a": 7.791, "c": 15.852}, "sites": [["Mg", "6c", 0, 0, 0.1726], ["Ag", "18f", 0.0031, 0.3144, 0.5488], ["Ga", "18f", 0.0004, 0.6707, 0.9546]]}}, "notes_on_the_results": {"notes": ["No lower state came from starting with parallel spins."]}, "run_times": {"relaxation_and_ground_state": ["The learned potential PET-MAD, first guess at the structure, which DFT may not use (14 atoms): 11 s on 4 vCPUs (Intel Xeon).", "r²SCAN single point, 2 runs (14 atoms): 14 s (5×5×5 k-mesh, light settings) and 19 s (50 k-points, spin-polarised) on 4 vCPUs (Intel Xeon).", "r²SCAN single point, 3 runs (14 atoms): from 5 s (5×5×5 k-mesh, spin-polarised, light settings) to 16 s (400 k-points) on 16 vCPUs, summing to 30 s.", "r²SCAN relaxation, 2 runs (14 atoms): 20 s (162 k-points, 6 steps) and 29 s (400 k-points, 5 steps) on 16 vCPUs (Intel Xeon).", "r²SCAN single point with band energies (14 atoms, 162 k-points, bands at 172 k-points): 16 s on 16 vCPUs (Intel Xeon).", "Together these used 28 vCPU-minutes."]}}